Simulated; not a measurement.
{"formula": "Ba2MgSe3", "space_group": "Pnma", "property": "refractive index and optical absorption", "method": {"name": "r²SCAN+rVV10 by independent particles, moved to HSE06's gap, without excitons, local fields, phonons or spin–orbit coupling", "program": "dft", "known_error": "In our tests on 54 crystals with direct gaps over 1.2 eV, it missed the refractive index measured below the gap by 3% on average, while Abbe numbers were about a quarter too high, and absorption near the edge was often only half the measured."}, "notes": ["The onsets share the error of HSE06's gap. In our tests on 150 semiconductors to which it gave 1 to 4 eV, HSE06 missed the measured gap by 0.3 eV on average, and was up to about 1 eV too narrow in ionic ones.", "The remaining notes are on the crystal's structure and ground state.", "The gap in r²SCAN+rVV10 is typically 20 to 30% too narrow, by our tests."], "caution": "Some of these results are doubtful; see the notes after them.", "structure": {"cell": {"a": 9.201, "b": 4.477, "c": 17.824}, "sites": [["Ba", "4c", 0.08, 0.25, 0.2137], ["Ba", "4c", 0.2363, 0.25, 0.9563], ["Mg", "4c", 0.1247, 0.25, 0.6319], ["Se", "4c", 0.0066, 0.25, 0.4018], ["Se", "4c", 0.1822, 0.25, 0.7728], ["Se", "4c", 0.3762, 0.25, 0.5723]], "relaxed_in": "r²SCAN+rVV10", "starting_structure": "a calculated one from the Alexandria database"}, "values": {"refractive_index_at_long_wavelengths": 2.24, "electronic_permittivity": 5.03, "refractive_index_at_589_nm": 2.36, "birefringence_at_long_wavelengths": 0.003, "birefringence_at_589_nm": 0.001, "abbe_number": 15, "onset_of_direct_absorption_at_1_per_μm_eV": 3.21, "onset_above_band_gap_eV": 0.35, "onset_of_direct_absorption_at_10_per_μm_eV": 3.93, "direct_absorption_at_589_nm_per_μm": 0, "efficiency_of_an_ideal_solar_cell_0.5_μm_thick_by_direct_absorption_percent": 2.2}, "ground_state": {"method": "r²SCAN+rVV10", "program": "dft", "energy_above_hull_meV_per_atom": 0, "magnetic_order": "none"}, "notes_on_the_results": {"notes": ["Every transition is moved up by 0.47 eV, which makes the least direct gap 2.85 eV, as in HSE06. That is also its band gap.", "The transition across r²SCAN+rVV10's least direct gap, at Γ, is forbidden or nearly so: its Kane energy 2|p|²/m is under 0.01 eV. The first transition at that point whose mean Kane energy is 1 eV or more lies 0.29 eV higher.", "Direct absorption that is under 1 per μm, but can still matter in a thick piece, begins at the least direct gap of 2.85 eV.", "Some polarisation reaches 1 per μm at 3.15 eV, and at 3.38 eV all of them do, a spread of 0.23 eV. By axis, it is first reached at 3.15 eV along a, 3.18 eV along b and 3.38 eV along c. In between, the strongest absorption falls back to 1.5 per μm, at 3.22 eV.", "Up to 10 eV, the mean ε₂, smoothed by 0.1 eV, has a peak of 9.5 at 6.3 eV.", "Sunlight (AM1.5G) offers 2.7 mA/cm² above the band gap of 2.85 eV, of which a film 500 nm thick on a mirror, with no reflection at its front, absorbs 1.0. With only the radiative loss of a perfect absorber with that gap, a film's efficiency would be 2.2%.", "Spin–orbit coupling, which is left out, narrows the least direct gap by 0.12 eV, and may move the onsets by as much. The Abbe number would be lower, with the edge so near to blue light."]}, "run_times": {"this_property": ["HSE06 single point with band energies (24 atoms, 18 k-points, bands at 6 k-points): 37 s on 32 vCPUs (AMD EPYC).", "r²SCAN+rVV10 single point with independent-particle optics (24 atoms, 30 k-points, 324 bands, k·p interpolation between the k-points): 3.9 min on 4 vCPUs (AMD EPYC).", "r²SCAN+rVV10 single point with independent-particle optics (24 atoms, 30 k-points, 1 k-point for the optics, 86 empty bands): 41 s on 16 vCPUs (AMD EPYC).", "Together these used 46 vCPU-minutes."]}}